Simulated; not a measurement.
{"material": "amorphous Hf₆₂Ta₂₂Si₁₆ oxide", "nominal_atomic_percent": {"Hf": 19.94, "O": 67.85, "Si": 5.14, "Ta": 7.07}, "how_its_cells_were_made": "The learned potential PET-MAD-S 1.6 cooled 6 melts of about 100 atoms (starting temperature 4100 to 4500 K) at 90 to 99 K/ps, with its pressure corrected to DFT's, to 45% of their starting temperature, and then to 300 K in a few ps. VASP, in r²SCAN+rVV10 without spin, then relaxed each glass's atoms and volume at 0 K. Springs kept the hot anions from pairing. So fast a quench leaves more disorder than a real glass has, and the composition may really crystallise or unmix.", "cell": "Number 3 of 6. One cell's values scatter about the glass's.", "atoms_in_the_cell": {"Hf": 20, "O": 68, "Si": 4, "Ta": 8}, "structure": {"method": "A learned potential's quench, last relaxed in r²SCAN+rVV10 by our DFT code.", "cubic_cell_side_angstrom": 10.858, "positions_angstrom": {"Hf": [[4.53, 10.19, 9.03], [6.15, 4.04, 1.49], [2.74, 4.89, 0.57], [4.24, 7.93, 6.69], [0.87, 4.33, 9.16], [2.17, 0.3, 0.7], [3.01, 9.57, 3.34], [8.98, 4.99, 7.76], [7.49, 7.17, 1.77], [1.91, 10.57, 6.31], [1.95, 5.49, 6.34], [2.01, 2.12, 3.9], [4.68, 8.37, 0.67], [4.07, 5.99, 3.21], [10.43, 0.72, 8.82], [9.72, 4.88, 0.86], [2.11, 7.85, 9.42], [5.98, 0.26, 1.57], [6.44, 8.97, 4.27], [5.52, 6.18, 9.45]], "O": [[0.78, 4.43, 0.42], [8.99, 0.67, 10.22], [6.95, 5.39, 8.16], [7.69, 5.24, 1.08], [5.65, 10.04, 10.72], [7.9, 7.87, 3.54], [1.57, 8.92, 4.85], [5.71, 4.31, 10.34], [6.0, 5.95, 2.68], [0.8, 1.43, 5.73], [0.22, 10.29, 7.35], [6.44, 7.39, 10.8], [7.94, 3.1, 8.69], [2.12, 1.91, 1.99], [8.9, 7.01, 8.0], [3.11, 1.13, 7.1], [6.03, 7.29, 5.53], [0.76, 0.03, 10.2], [9.49, 6.91, 1.11], [9.77, 4.75, 9.65], [5.7, 9.49, 7.41], [8.9, 3.09, 1.31], [4.01, 10.61, 1.84], [8.06, 0.26, 1.78], [0.3, 8.19, 8.77], [8.28, 1.67, 4.51], [4.07, 2.41, 4.23], [1.59, 4.11, 4.54], [6.23, 1.27, 6.2], [5.98, 3.95, 5.27], [4.81, 6.09, 7.48], [2.64, 0.32, 4.47], [3.6, 6.1, 5.12], [4.09, 6.41, 0.29], [4.2, 4.27, 1.96], [9.71, 9.28, 0.78], [10.79, 8.07, 2.95], [10.4, 4.93, 2.81], [10.36, 0.83, 1.73], [4.35, 9.02, 4.92], [8.14, 5.54, 5.93], [6.15, 8.94, 2.1], [2.18, 5.86, 9.6], [6.76, 2.63, 2.84], [2.44, 3.96, 7.5], [3.49, 0.97, 9.77], [2.4, 7.17, 7.25], [3.02, 9.49, 7.67], [6.16, 2.03, 0.43], [8.95, 1.08, 7.08], [3.09, 9.36, 10.55], [9.72, 3.62, 6.38], [0.76, 6.4, 4.7], [10.06, 8.26, 5.65], [4.94, 3.0, 8.2], [4.45, 7.97, 9.12], [0.71, 2.34, 8.66], [3.77, 7.83, 2.5], [0.25, 5.39, 7.5], [2.1, 5.63, 2.5], [10.55, 2.33, 3.71], [1.09, 7.66, 0.42], [5.96, 0.24, 3.67], [8.57, 9.75, 8.24], [7.63, 9.86, 5.59], [6.23, 0.75, 8.76], [2.77, 3.41, 10.09], [1.56, 9.86, 2.04]], "Si": [[9.38, 10.83, 0.75], [10.68, 8.07, 1.31], [0.28, 7.98, 4.5], [0.9, 5.21, 3.53]], "Ta": [[5.86, 2.09, 4.55], [3.17, 2.42, 8.44], [9.83, 2.0, 5.66], [6.37, 2.58, 9.4], [7.2, 10.74, 7.16], [6.35, 5.54, 6.24], [9.82, 8.5, 7.55], [9.01, 1.88, 2.67]]}}, "density": {"method": "The volume that VASP's r²SCAN+rVV10 gave after the learned potential's quench.", "known_error": "It was 4% from the measured density (root mean square) in 45 oxide glasses and dense films.", "g_per_cm3": 8.07}, "thermal_conductivity": {"method": "Calculated by the harmonic theory of Allen and Feldman, in r²SCAN+rVV10 without spin, by our plane-wave PAW DFT code. That relaxed the cell's atoms again at its volume, to 0.003 eV/Å, and found its force constants by perturbation theory, at 500 eV and Γ. They were interpolated to 4×4×4 wavevectors, with the long-ranged forces of the Born charges. A mode's diffusivity sums its couplings to the others by the heat flux, and we gave that sum's delta function a Gaussian's standard deviation of 1.1 meV, which is four spacings of the lower half of the modes. The modes have Bose–Einstein statistics, and the structure is frozen at every temperature. Anharmonicity, the long free paths of sound waves, any electrons' heat and a film's interfaces are left out.", "known_error": "It usually reads low, and it failed its check on films. For about 55 bulk oxide glasses at room temperature, it gave a median 0.8 of the measured value, and 0.65 to 1.1 for eight in ten. About a quarter of those were measured as diffusivities, which we multiplied by our own heat capacities. For 19 oxide and nitride films the median was 0.8 too, but that range was 0.5 to 1.6, and it predicted the changes between one laboratory's films no better than assuming none. In–Zn and In–Ga–Zn oxides read 0.45 to 0.75, and no oxide of Hf or Zr could be checked. Other temperatures are nearly unchecked, and the cold values can be much lower still, as Si₃N₄'s was at 100 K.", "at_300_k_w_per_m_k": 0.781, "along_x_y_and_z_at_300_k_w_per_m_k": [0.699, 0.848, 0.795], "by_temperature_w_per_m_k": {"100 K": 0.409, "150 K": 0.549, "200 K": 0.651, "250 K": 0.726, "300 K": 0.781, "400 K": 0.852, "500 K": 0.893, "600 K": 0.918}}, "dielectric_response": {"method": "Perturbation theory in r²SCAN+rVV10 by our DFT code, on a shifted 2×2×2 mesh, with the ions' part from the harmonic modes at Γ. One soft mode can dominate that part in a cell.", "known_error": "These weren't themselves checked against measurements. In 356 oxide cells both constants were a median 2% above those of a method in VASP, whose static constant erred by about 25% against measured oxides. That one was 1.6 to 1.8 times too high for five of nine films with much La or Zr, and only 0.4 to 0.6 of the four highest measured constants, those of Nb₂O₅, SrTa₂O₆, LaLuO₃ and a bismuth borate.", "electronic_dielectric_constant": 4.08, "static_dielectric_constant": 18.2, "mean_born_charges_e": {"Hf": 5.05, "O": -2.37, "Si": 3.69, "Ta": 5.7}}, "run_times": ["r²SCAN+rVV10 relaxation, perturbation theory with a field and Allen–Feldman sums in our DFT code (100 atoms): 768 s on 16 vCPUs (AMD EPYC)."]}